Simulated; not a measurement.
{"formula": "Lu3Ni5O12", "space_group": "Ia-3d", "property": "band gap and magnetic moments under pressure", "method": {"name": "r²SCAN+U (U = 2.4 eV on Ni), from cells of slightly less and more volume with the shape and atoms relaxed, at 0 K", "program": "dft", "known_error": "In our tests of r²SCAN on nine mostly stiff crystals without moments, the gap's dE/d ln V was on average 1.0 eV from the measured one and its dE/dP 7 meV per GPa, though a soft crystal's error per GPa can be many times that, and those tests say nothing of a magnet's slopes."}, "notes": ["The remaining notes are on the crystal's structure and ground state.", "In our tests on oxides of divalent Mn or Ni, the gap in r²SCAN with a U was mostly too narrow, by up to 1.8 eV.", "r²SCAN+U can choose the wrong magnetic order, or give one to a crystal that really has none."], "caution": "Some of these results are doubtful; see the notes after them.", "values": {"gap_slope_with_pressure_meV_per_GPa": 1.6, "gap_slope_with_log_volume_eV": -0.27, "least_direct_gap_slope_with_log_volume_eV": -0.62, "log_moment_slope_with_log_volume": 0.51, "hydrostatic_bulk_modulus_GPa": 174}, "structure": {"cell": {"a": 12.072}, "sites": [["Lu", "24c", 0.125, 0, 0.25], ["Ni", "16a", 0, 0, 0], ["Ni", "24d", 0.375, 0, 0.25], ["O", "96h", 0.0256, 0.0568, 0.6497]], "relaxed_in": "r²SCAN+U (U = 2.4 eV on Ni)", "starting_structure": "a calculated one from the Alexandria database"}, "ground_state": {"method": "r²SCAN+U", "program": "dft", "energy_above_hull_meV_per_atom": 116, "band_gap_eV": 0.56, "magnetic_order": "antiferromagnetic", "kind_of_order_is_decided_in_this_method": false}, "notes_on_the_results": {"notes": ["With 2% less and more volume (steps of 0.02 in ln V), and the shape and atoms relaxed, in the same magnetic order, the pressure changes by +3.65 and −3.31 GPa, which is a bulk modulus of 174 GPa.", "The r²SCAN+U gap changes by +4 meV when squeezed and by −7 meV when stretched, so dE/d ln V is −0.27 eV and dE/dP is 1.6 meV per GPa.", "The least direct gap changes by +11 meV when squeezed and by −14 meV when stretched, so its dE/d ln V is −0.62 eV and its dE/dP is 3.6 meV per GPa.", "The integral of the spin density's size, which is 0.52 μB per atom, changes by −1.00% when squeezed and by +1.03% when stretched, so d ln m/d ln V is 0.51.", "A slope of under 1 eV in the volume is within the method's error, so even its sign is unsure.", "The remaining notes are on the crystal's structure and ground state.", "The magnetic order is undecided, since the order that was lowest in rougher runs has no final run on this structure.", "The pattern of the opposed spins is in doubt, since the order that was lowest in rougher runs seems to lack a change of structure by which the ground state gained.", "In its magnetic order, a distortion strains the crystal by up to 0.2% and shifts atoms by up to 0.09 Å, which is averaged out in the structure that is given."]}, "run_times": {"this_property": ["r²SCAN+U relaxation in a fixed cell, 6 runs (80 atoms, 45 k-points, spin-polarised): from 2.6 min (2 steps) to 15 min (7 steps) on 16 vCPUs, summing to 44 min.", "r²SCAN+U single point with band energies, 3 runs (80 atoms, 45 k-points, bands at 50 k-points, spin-polarised): 3.4 to 3.9 min each on 16 vCPUs (AMD EPYC), summing to 11 min.", "Together these used 15 vCPU-hours."]}}